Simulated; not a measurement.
{"material": "amorphous SiO₂/largely crystalline HfO₂ with an oxide layer of 75% Rb and 25% Nb", "family": "dipole layers between amorphous silica and largely crystalline hafnia", "design": {"dopant": "Nb", "codopant": "Rb", "share": 75}, "added_cations_1e14_per_cm2": {"Nb": 1.81, "Rb": 5.44}, "method": "Learned potentials made this structure. NEP89 quenched the two films, and PET-MAD relaxed them, and then, with every mass set to 25 u, melted the middle of the stack at 5000 K, held it at 3200 K for 4.5 ps, cooled it to 1400 K in 9 ps and then to 100 K, and relaxed it. r²SCAN at 500 eV (PAW, Γ point, dipole correction) then relaxed it for up to 12 steps, towards 0.12 eV/Å. Atoms tagged 0 stayed where the potentials put them, and those tagged 2 moved as one body. The undoped stacks' and crystalline oxides' values were calculated beforehand in the DFT code, with the same PAW files. A threshold shift is the vacuum step of a blank, which is the same stack with a layer of HfO₂, less this stack's.", "check_against_measurements": "This method missed its check: for six elements, differences between mean shifts were 0.32 V off, where 0.25 was allowed and predicting no change gives 0.44. That supports a large change's direction, and not its size. The other quantities are unchecked. No measured shift was compared for Nb. No measured shift was compared for Rb.", "limits": "There is no silicon channel, gate metal or fixed charge, and the layer was put at the interface by hand. The potentials have no explicit long-range electrostatics. PET-MAD's energies favour large dipoles more than r²SCAN's do, so it probably exaggerates differences between layers. The slab's free faces can set its gap. The melt's height is fixed by an assumed volume for each oxide, which the added thickness mostly repeats.", "note": "This is one small glass. Its step scatters from glass to glass by 0.6 to 1.2 V, depending on the layer, so only the mean of many is a prediction. A state's shares are as the DFT code divides it among the atoms, and another division would give other shares.", "zero_of_the_shifts": "The blank only adds HfO₂ to HfO₂, which should shift nothing, yet its vacuum step lies 0.26 ± 0.05 V from that of the stack with no layer, for an unknown cause. So the zero of these shifts is unsure by about that much, and those from the blank were mostly more negative than the measured ones.", "threshold_shift_of_all_cells_V": {"mean": -1.664, "standard_error": 0.115, "cells": 126, "mean_from_the_stack_with_no_layer": -1.396}, "r2SCAN": {"vacuum_step_hafnia_less_silica_eV": 1.068, "slab_gap_eV": 2.714, "highest_filled_state_shares": {"Si": 0.0, "O": 0.95, "Hf": 0.05, "Rb": 0.0, "Nb": 0.0}, "lowest_empty_state_shares": {"Si": 0.03, "O": 0.36, "Hf": 0.02, "Rb": 0.01, "Nb": 0.58}, "threshold_shift_V": -2.909, "largest_force_left_eV_per_angstrom": 0.094, "dopants": {"Nb": {"effective_coordination_number": 3.84, "oxygen_bond_angstrom": 1.841, "share_of_its_oxygens_on_Si": 0.62, "share_of_its_oxygens_on_Hf": 0.25}, "Rb": {"effective_coordination_number": 7.82, "oxygen_bond_angstrom": 3.041, "share_of_its_oxygens_on_Si": 0.74, "share_of_its_oxygens_on_Hf": 0.48}}, "Si_O_Si_bridges": 40, "oxygens_on_one_Si": 17, "O_O_bonds": 0}, "structure_from_the_learned_potentials": {"cell_angstrom": [10.5, 10.5, 30.0], "elements": "Si O O O O Si Si O O O Si O Si O O Si Si O Si Si O O O O O O O Si O O Si O O O O O O O Si O Si Si O O Si O Si O O O O Si O O O O Si O O O Si O O Si O O Si O O Si Si Si O O O O Hf O O Hf Hf O O O O O Hf O O O O O Hf O O O Hf O O O O O O Hf O O Hf Hf Hf O O O O O Hf O O Hf Hf Hf O O Hf O O Hf O O O O Hf Hf O O Hf O Hf O Hf Hf O Hf Hf O Rb Rb Nb Rb O Nb Rb O O O O O O Rb Rb O", "tags": "1111101001001000110101010100110100111100100110101001001000011110010110111121112112111211121211222122111121221212211111122222212121221122221222221111111111111111", "positions_angstrom": [[4.325, 1.97, 14.317], [7.547, 8.146, 12.409], [2.398, 3.289, 11.823], [5.004, 7.436, 12.25], [9.983, 8.019, 13.499], [1.683, 9.349, 6.157], [9.538, 6.118, 9.781], [3.358, 4.165, 8.753], [4.925, 0.256, 5.915], [9.359, 6.807, 11.225], [9.61, 0.079, 6.342], [5.833, 0.377, 8.382], [6.285, 4.43, 11.416], [0.012, 7.313, 9.034], [5.95, 8.423, 5.585], [5.747, 9.278, 8.651], [8.831, 3.049, 9.976], [6.198, 5.828, 10.541], [7.364, 8.308, 6.43], [8.713, 3.068, 18.799], [2.105, 6.207, 8.001], [0.537, 4.728, 13.065], [8.967, 1.576, 6.164], [9.52, 9.545, 11.348], [4.511, 8.769, 7.706], [5.558, 8.598, 10.107], [7.072, 8.589, 8.013], [4.584, 9.181, 6.112], [0.686, 0.809, 12.48], [4.075, 1.492, 12.683], [1.116, 0.447, 8.462], [4.994, 3.495, 11.129], [8.209, 4.13, 6.854], [3.106, 8.949, 5.434], [0.347, 7.48, 16.052], [3.068, 5.619, 12.876], [9.555, 1.785, 10.736], [7.59, 2.392, 19.872], [8.014, 2.541, 7.086], [8.266, 6.064, 8.754], [9.121, 8.15, 12.13], [0.682, 6.831, 7.629], [0.907, 7.991, 6.551], [6.308, 4.779, 12.959], [6.2, 7.971, 13.302], [1.533, 2.036, 8.447], [10.38, 0.432, 11.14], [8.243, 2.182, 8.658], [1.666, 5.397, 10.59], [2.145, 10.183, 7.469], [6.48, 2.259, 6.678], [3.745, 2.514, 11.479], [10.131, 0.107, 7.899], [10.202, 5.732, 6.973], [7.568, 3.524, 10.904], [7.892, 6.78, 6.26], [8.597, 5.654, 7.204], [3.987, 2.076, 7.487], [8.492, 9.428, 6.022], [1.167, 9.586, 14.687], [1.822, 4.779, 12.188], [3.808, 6.58, 9.911], [9.748, 4.42, 9.842], [5.31, 1.259, 7.119], [0.48, 10.253, 5.463], [3.539, 1.778, 10.037], [3.064, 2.584, 8.685], [1.021, 0.025, 10.031], [4.514, 0.863, 15.562], [2.675, 5.5, 9.32], [5.156, 7.064, 10.65], [10.347, 8.605, 15.01], [2.073, 8.65, 19.843], [2.804, 0.731, 18.329], [1.928, 9.333, 22.752], [8.882, 4.662, 18.909], [4.646, 5.461, 14.101], [5.521, 5.561, 18.166], [8.926, 9.333, 22.751], [4.295, 7.055, 17.586], [1.846, 6.604, 20.37], [3.678, 9.007, 24.565], [6.184, 6.914, 14.475], [3.792, 0.384, 20.915], [7.867, 7.648, 19.5], [1.923, 1.36, 22.551], [8.884, 0.767, 20.378], [0.292, 5.437, 20.962], [7.273, 0.533, 16.326], [5.427, 4.081, 22.751], [5.036, 3.392, 19.942], [8.928, 4.085, 22.754], [5.366, 5.46, 20.14], [0.352, 10.004, 17.772], [3.676, 1.314, 24.505], [0.176, 6.566, 24.515], [3.678, 10.446, 23.034], [2.518, 6.457, 18.404], [7.177, 6.565, 24.51], [1.928, 4.085, 22.749], [5.475, 0.427, 18.779], [5.633, 8.723, 17.41], [3.032, 8.734, 17.092], [5.514, 1.599, 20.436], [0.179, 3.755, 24.564], [8.472, 2.597, 17.278], [5.426, 7.86, 24.141], [0.176, 10.448, 23.035], [4.224, 10.349, 17.266], [7.175, 3.755, 24.566], [0.177, 0.033, 20.898], [0.176, 9.008, 24.564], [8.924, 1.361, 22.554], [3.484, 5.502, 20.888], [2.044, 0.097, 20.031], [2.522, 1.854, 14.608], [7.202, 5.329, 20.935], [6.464, 8.999, 19.315], [8.982, 6.176, 20.25], [8.926, 7.861, 24.141], [8.928, 6.612, 22.557], [3.678, 6.565, 24.513], [5.426, 2.609, 24.14], [5.424, 1.36, 22.554], [0.176, 1.315, 24.507], [9.194, 0.566, 17.112], [7.175, 9.006, 24.565], [0.056, 7.134, 19.151], [5.424, 6.608, 22.557], [8.304, 10.259, 18.728], [8.927, 2.61, 24.14], [1.926, 7.862, 24.144], [6.059, 1.956, 14.01], [7.002, 10.461, 20.918], [0.177, 5.2, 23.042], [5.428, 9.331, 22.749], [3.678, 5.198, 23.039], [7.177, 1.314, 24.511], [1.143, 8.22, 17.837], [7.177, 5.197, 23.039], [1.925, 6.612, 22.56], [1.927, 2.61, 24.137], [7.178, 10.448, 23.037], [3.676, 3.756, 24.564], [6.632, 0.711, 11.229], [2.238, 8.364, 12.127], [0.999, 0.936, 14.354], [8.717, 3.598, 13.887], [10.34, 1.644, 15.537], [6.963, 0.399, 14.534], [7.954, 6.798, 16.756], [9.96, 2.05, 19.2], [9.141, 9.463, 15.625], [3.985, 6.142, 15.822], [5.866, 9.474, 13.772], [5.06, 7.596, 19.68], [4.291, 3.578, 14.657], [5.737, 3.094, 17.145], [1.484, 4.647, 15.981], [8.398, 0.664, 13.515]]}, "structure_after_r2SCAN": {"cell_angstrom": [10.5, 10.5, 30.0], "elements": "Si O O O O Si Si O O O Si O Si O O Si Si O Si Si O O O O O O O Si O O Si O O O O O O O Si O Si Si O O Si O Si O O O O Si O O O O Si O O O Si O O Si O O Si O O Si Si Si O O O O Hf O O Hf Hf O O O O O Hf O O O O O Hf O O O Hf O O O O O O Hf O O Hf Hf Hf O O O O O Hf O O Hf Hf Hf O O Hf O O Hf O O O O Hf Hf O O Hf O Hf O Hf Hf O Hf Hf O Rb Rb Nb Rb O Nb Rb O O O O O O Rb Rb O", "tags": "1111101001001000110101010100110100111100100110101001001000011110010110111121112112111211121211222122111121221212211111122222212121221122221222221111111111111111", "positions_angstrom": [[4.396, 1.989, 14.238], [7.536, 8.158, 12.332], [2.417, 3.302, 11.762], [5.017, 7.426, 12.249], [9.962, 8.031, 13.479], [1.683, 9.349, 6.157], [9.544, 6.11, 9.782], [3.358, 4.165, 8.753], [4.925, 0.256, 5.915], [9.364, 6.8, 11.219], [9.61, 0.079, 6.342], [5.833, 0.377, 8.382], [6.306, 4.433, 11.393], [0.012, 7.313, 9.034], [5.95, 8.423, 5.585], [5.747, 9.278, 8.651], [8.848, 3.042, 9.976], [6.209, 5.83, 10.51], [7.364, 8.308, 6.43], [8.766, 3.175, 18.647], [2.105, 6.207, 8.001], [0.526, 4.711, 13.014], [8.967, 1.576, 6.164], [9.527, 9.541, 11.31], [4.511, 8.769, 7.706], [5.556, 8.586, 10.094], [7.072, 8.589, 8.013], [4.584, 9.181, 6.112], [0.733, 0.805, 12.44], [4.11, 1.49, 12.616], [1.116, 0.447, 8.462], [5.01, 3.512, 11.078], [8.209, 4.13, 6.854], [3.106, 8.949, 5.434], [0.34, 7.529, 16.006], [3.069, 5.625, 12.816], [9.576, 1.772, 10.705], [7.67, 2.498, 19.734], [8.014, 2.541, 7.086], [8.266, 6.064, 8.754], [9.119, 8.156, 12.106], [0.682, 6.831, 7.629], [0.907, 7.991, 6.551], [6.338, 4.791, 12.925], [6.228, 7.986, 13.288], [1.533, 2.036, 8.447], [10.397, 0.423, 11.132], [8.243, 2.182, 8.658], [1.645, 5.405, 10.565], [2.145, 10.183, 7.469], [6.48, 2.259, 6.678], [3.767, 2.529, 11.442], [10.131, 0.107, 7.899], [10.202, 5.732, 6.973], [7.585, 3.525, 10.883], [7.892, 6.78, 6.26], [8.597, 5.654, 7.204], [3.987, 2.076, 7.487], [8.492, 9.428, 6.022], [1.174, 9.608, 14.629], [1.824, 4.779, 12.159], [3.814, 6.572, 9.905], [9.758, 4.413, 9.808], [5.31, 1.259, 7.119], [0.48, 10.253, 5.463], [3.557, 1.768, 10.014], [3.064, 2.584, 8.685], [1.033, 0.003, 10.014], [4.636, 0.894, 15.472], [2.675, 5.5, 9.32], [5.161, 7.055, 10.651], [10.34, 8.66, 14.977], [2.137, 8.77, 19.721], [2.863, 0.832, 18.212], [1.994, 9.441, 22.626], [9.001, 4.755, 18.804], [4.658, 5.493, 14.048], [5.574, 5.638, 18.059], [8.993, 9.441, 22.624], [4.358, 7.148, 17.502], [1.916, 6.706, 20.274], [3.744, 9.114, 24.438], [6.249, 6.907, 14.439], [3.87, 0.47, 20.784], [7.918, 7.73, 19.379], [1.99, 1.468, 22.424], [8.939, 0.87, 20.27], [0.369, 5.526, 20.835], [7.338, 0.679, 16.253], [5.493, 4.189, 22.624], [5.105, 3.479, 19.838], [8.994, 4.192, 22.627], [5.43, 5.545, 20.039], [0.417, 10.096, 17.621], [3.743, 1.422, 24.378], [0.242, 6.674, 24.389], [3.745, 10.553, 22.908], [2.566, 6.556, 18.296], [7.244, 6.672, 24.384], [1.995, 4.192, 22.622], [5.544, 0.518, 18.657], [5.703, 8.794, 17.303], [3.089, 8.808, 16.978], [5.57, 1.681, 20.325], [0.246, 3.863, 24.437], [8.495, 2.763, 17.113], [5.493, 7.968, 24.014], [0.242, 10.555, 22.908], [4.279, 10.413, 17.184], [7.242, 3.863, 24.439], [0.232, 0.154, 20.767], [0.243, 9.116, 24.437], [8.991, 1.469, 22.427], [3.544, 5.591, 20.765], [2.109, 0.213, 19.933], [2.609, 1.823, 14.552], [7.275, 5.418, 20.807], [6.529, 9.087, 19.206], [9.054, 6.277, 20.161], [8.993, 7.969, 24.015], [8.995, 6.72, 22.43], [3.745, 6.672, 24.386], [5.493, 2.717, 24.014], [5.491, 1.468, 22.428], [0.243, 1.422, 24.38], [9.259, 0.685, 17.062], [7.242, 9.114, 24.438], [0.107, 7.27, 19.079], [5.491, 6.716, 22.43], [8.366, 10.332, 18.624], [8.994, 2.717, 24.013], [1.992, 7.97, 24.018], [6.108, 1.986, 13.884], [7.065, 10.562, 20.792], [0.244, 5.307, 22.915], [5.494, 9.439, 22.622], [3.744, 5.306, 22.913], [7.244, 1.421, 24.385], [1.2, 8.31, 17.756], [7.244, 5.304, 22.912], [1.992, 6.72, 22.433], [1.994, 2.717, 24.01], [7.245, 10.555, 22.911], [3.743, 3.863, 24.438], [6.665, 0.713, 11.228], [2.263, 8.36, 12.224], [1.046, 0.967, 14.318], [8.718, 3.693, 14.025], [10.412, 1.745, 15.462], [7.008, 0.443, 14.49], [8.016, 6.785, 16.711], [9.989, 2.078, 18.955], [9.141, 9.548, 15.557], [3.998, 6.19, 15.733], [5.898, 9.484, 13.755], [5.1, 7.687, 19.555], [4.324, 3.599, 14.567], [5.752, 3.164, 17.08], [1.563, 4.63, 16.143], [8.429, 0.699, 13.447]]}, "run_times": ["melt and quench of 2 cells with the learned potential PET-MAD, 64 runs (160 atoms): 2,134 to 6,205 s each on 4 vCPUs (AMD EPYC, Intel Xeon).", "r²SCAN relaxation, 126 runs (160 atoms): 122 to 906 s each on 16 vCPUs (AMD EPYC, Intel Xeon).", "HSE06 single point, 4 runs (160 atoms): 405 to 897 s each on 16 vCPUs (AMD EPYC, Intel Xeon)."]}